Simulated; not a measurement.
{"formula": "NiCu2Zn", "space_group": "P4/mmm", "property": "electric field gradients and quadrupole couplings", "method": {"name": "r²SCAN", "program": "our DFT code", "known_error": "In our tests on 74 crystals, 83 quadrupole couplings of various elements lay typically 10% from the measured ones, and within 25% four times in five, though small ones can be far off."}, "notes": ["The gradients are for atoms at rest. Vzz is the tensor's principal value of largest size. A coupling is the size of eQVzz/h, for the isotope's tabulated quadrupole moment Q (Stone, IAEA, INDC(NDS)-0833, 2021).", "The gradient at Ni is less sure than the known error says. In our repeats of gradients over 0.3 × 10²¹ V/m² that passed our other checks, our DFT code's and VASP's sizes differed by over a quarter at 17 of 48 sites of Ni and 12 of 44 of Ir, against 4% of all others."], "caution": "Some of these results are doubtful; see the notes after them.", "values": {"sites": {"Ni": {"Vzz_1e21_V_per_m2": -2.32, "asymmetry": 0.0, "isotope": "61Ni", "quadrupole_coupling_size_MHz": 9.09, "highest_NQR_line_MHz": 4.55}, "Cu": {"Vzz_1e21_V_per_m2": 2.84, "asymmetry": 0.86, "Vzz_axis": "at right angles to c", "isotope": "63Cu", "quadrupole_coupling_size_MHz": 15.1, "highest_NQR_line_MHz": 8.45}, "Zn": {"Vzz_1e21_V_per_m2": 1.93, "asymmetry": 0.0, "isotope": "67Zn", "quadrupole_coupling_size_MHz": 5.7, "highest_NQR_line_MHz": 1.71}}}, "structure": {"cell": {"a": 3.543, "c": 3.665}, "sites": [["Ni", "1a", 0, 0, 0], ["Cu", "2e", 0, 0.5, 0.5], ["Zn", "1c", 0.5, 0.5, 0]], "relaxed_in": "r²SCAN", "starting_structure": "a measured one from the Crystallography Open Database"}, "ground_state": {"method": "r²SCAN", "program": "our DFT code", "energy_above_hull_meV_per_atom": 6, "magnetic_order": "none"}, "notes_on_the_results": {"notes": ["By Löwdin's projections, Cu's d orbitals hold 9.79 electrons, and dxy + dx²−y² − (dxz + dyz)/2 − dz² is −0.01, with z along the axis of Vzz. These counts move charge from anions to cations, so they compare only between sites with like neighbours, and to about 0.03 electron. A positive imbalance makes Vzz more positive, but uneven p orbitals, which aren't counted, often outweigh it.", "At Ni and Zn, a coarser mesh of k-points may change the gradient by up to a quarter, or by 0.04 × 10²¹ V/m² where it is small.", "Where the asymmetry is near 1, Vzz's sign and axis say little."]}, "run_times": {"this_property": ["Our DFT code, r²SCAN single point with electric field gradients (4 atoms, 21,296 k-points): 31 s on 16 vCPUs (AMD EPYC).", "Our DFT code, r²SCAN single point with electric field gradients (4 atoms, 8,192 k-points): 28 s on 4 vCPUs (AMD EPYC).", "Our DFT code, r²SCAN single point (4 atoms, 4,394 k-points): 42 s on 4 vCPUs (AMD EPYC).", "Together these used 13 vCPU-minutes."]}}